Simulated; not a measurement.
{"formula": "TiFe2Ni", "space_group": "P4/mmm", "property": "plasma frequency and Fermi velocity", "method": {"name": "r²SCAN", "program": "The DFT code and BoltzTraP2 26.3.1", "known_error": "In our tests on 28 metals, its plasma frequencies missed the measured ones by 13% in the median and were mostly too high, most of all in the magnets Fe and FeSn, at 1.7 and 2.6 times the measured."}, "notes": ["BoltzTraP2 interpolated the bands from 360 irreducible k-points. The sums over the Fermi surface are at 300 K, without spin–orbit coupling. The plasma frequency is Drude's, unscreened. All electrons are taken to have one mean free path λ, which isn't calculated. Correlations that make electrons heavier are left out.", "These are the figures of the magnetic order that is given, and can change much with that order.", "The remaining notes are on the crystal's structure and ground state.", "r²SCAN puts the magnetic metals Cr, Fe and Co too low in energy beside many of their compounds, so one that has been made can seem unstable, most of all where that element is among its competing phases.", "r²SCAN can give a metal moments that are too large, or that the real one lacks, and can choose the wrong order."], "structure": {"cell": {"a": 3.577, "c": 3.811}, "sites": [["Ti", "1a", 0, 0, 0], ["Fe", "2e", 0, 0.5, 0.5], ["Ni", "1c", 0.5, 0.5, 0]], "relaxed_in": "r²SCAN", "starting_structure": "a calculated one from the Alexandria database"}, "values": {"plasma_frequency_eV": 4.25, "rms_fermi_velocity_1e5_m_per_s": 3.23, "resistivity_times_mean_free_path_1e-16_ohm_m2": 10.3, "lowest_plasma_frequency_eV": 4.16, "highest_plasma_frequency_eV": 4.29, "resistivity_times_mean_free_path_along_best_axis_1e-16_ohm_m2": 10.3, "resistivity_times_mean_free_path_along_worst_axis_1e-16_ohm_m2": 10.3, "spin_polarisation_of_current_percent": -43}, "ground_state": {"method": "r²SCAN", "program": "dft", "energy_above_hull_meV_per_atom": 116, "magnetic_order": "ferrimagnetic"}, "notes_on_the_results": {"notes": ["The plasma frequency is 4.29 eV in the ab plane and 4.16 along c, with a root mean square of 4.25.", "The mean plasma frequency is 2.26 eV for the majority spin and 3.59 eV for the minority spin, which add in squares. In these sums the two spins have 0.04 and 0.77 states per eV and atom, with root-mean-square velocities of 8.24 and 2.80 × 10⁵ m/s. With one relaxation time, the current's spin polarisation is 43%, in favour of the minority spin."]}, "run_times": {"this_property": ["r²SCAN single point with band energies (4 atoms, 4,056 k-points, bands at 147 k-points, spin-polarised): 71 s on 4 vCPUs (Intel Xeon).", "r²SCAN single point with band energies, 2 runs (4 atoms, 4,056 k-points, spin-polarised): 7 s (bands at 360 k-points) and 8 s (bands at 320 k-points) on 16 vCPUs (AMD EPYC).", "BoltzTraP2, band interpolation and Boltzmann transport, 2 runs (4 atoms, 10 bands): 18 s (360 irreducible k-points) and 20 s (147 irreducible k-points) on 4 vCPUs (AMD EPYC).", "Together these used 11 vCPU-minutes."]}}